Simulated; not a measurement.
{"formula": "Y3CoAlS7", "space_group": "P6_3", "property": "surface energy and band edges", "of": {"face": "(1 0 -1 0)", "termination": "half a plane of Co, with S at 0.74 Å, S at 0.83 Å, S at 1.09 Å, Y at 1.26 Å, Y at 1.83 Å, S at 1.94 Å, AlS at 2.75 Å, Y at 3.14 Å, S at 3.55 Å, S at 3.95 Å, S at 4.33 Å, S at 4.73 Å, Y at 5.14 Å, AlS at 5.53 Å, S at 6.34 Å, Y at 6.45 Å, Y at 7.02 Å, S at 7.19 Å, S at 7.45 Å, S at 7.54 Å and 2 Co at 8.30 Å beneath it as cut"}, "method": {"name": "r²SCAN on a slab, with HSE06 for the band edges that are marked so", "program": "dft", "known_error": "Magnets with a gap are untested, and on ten faces of other crystals ionisation energies were on average 0.8 eV too low in r²SCAN and 0.4 eV off in HSE06, and up to 1.7 and 1.1 too low."}, "notes": ["Those differ slightly, which adds to the error of any difference between the runs, and can by itself fail a check.", "The slab was started in the crystal's magnetic order, and no other was tried at the face.", "The band edges are the crystal's own, and leave out the face's states in the gap.", "The moments are sizes, for each element's outermost atoms, however deep those lie. Each is within a sphere whose radius is about 0.4 of its atom's shortest bond, so a change in that bond at the face changes the value by that alone.", "The cut leaves half of one plane on each side, and a face that ends in a whole plane can have very different values.", "The cut breaks 10.2 Co–S (2.45 to 2.56 Å) and 10.2 Y–S (2.76 to 2.99 Å) bonds per nm², for the two new faces together.", "The slab's atoms weren't shaken in DFT, so any distortion that orders the orbitals at the face may have been missed. In our tests with a U on six faces whose ions have a choice of orbitals, shaking lowered two surface energies, by 12 and 23%.", "The slab is bare and stoichiometric. A learned potential (PET-OMat) chose its cut and starting positions, from which r²SCAN relaxed it, with its middle held. A reconstruction may have been missed.", "The remaining notes are on the crystal's structure and ground state.", "r²SCAN can choose the wrong magnetic order, or give one to a crystal that really has none."], "caution": "Some of these results are doubtful; see the notes after them.", "structure": {"cell": {"a": 9.6, "c": 6.146}, "sites": [["Y", "6c", 0.1543, 0.3777, 0], ["Co", "2a", 0, 0, 0.3281], ["Al", "2b", "1/3", "2/3", 0.426], ["S", "2b", "1/3", "2/3", 0.7887], ["S", "6c", 0.0912, 0.5698, 0.2713], ["S", "6c", 0.1019, 0.2351, 0.5929]], "relaxed_in": "r²SCAN", "starting_structure": "a calculated one from the Materials Project", "slab": {"atoms": 96, "thickness_A": 33.3, "surface_cell": {"a": 6.15, "b": 9.59, "gamma": 90.0}}}, "values": {"surface_energy_J_per_m2": 0.64, "ionisation_energy_eV": 5.82, "electron_affinity_eV": 5.15, "ionisation_energy_hse06_eV": 6.44, "electron_affinity_hse06_eV": 3.95, "gap_at_face_eV": 0.35, "filled_surface_states_above_valence_top_eV": 0.32, "tensile_surface_stress_averaged_over_directions_N_per_m": -0.4, "outer_atoms_move_out_from_slab_middle_A": {"Co": -0.67}, "moment_within_spheres_of_topmost_atoms_μB": {"Co": 2.15}, "their_moment_within_spheres_in_the_crystal_μB": {"Co": 2.43}}, "ground_state": {"method": "r²SCAN", "program": "dft", "energy_above_hull_meV_per_atom": 29, "magnetic_order": "antiferromagnetic", "kind_of_order_is_decided_in_this_method": false}, "notes_on_the_results": {"notes": ["The band edges in HSE06 rest on its gap for the crystal, of 2.49 eV. For the crystal, HSE06 was started in more than one way, since it can stay in whichever state of an open shell it begins with. The run that is given began from a filling of the orbitals that a search in PBEsol+U had found, with a U on the d or f orbitals in its semilocal first stage alone. It ends 0.7 meV per atom below the state that HSE06 reaches from r²SCAN's moments alone, on the same structure, though in another build of the DFT code. Its orbitals have less symmetry than the structure, which wasn't relaxed in that state. A distortion would probably widen the gap, and an edge may lie at only some of the k-points that the structure makes equivalent. Another state of the electrons lies only 0.7 meV per atom above this one in HSE06, and has a gap of about 1.9 eV, so the result hangs on a very small difference in energy.", "In HSE06 the crystal and the slab may have their open shells in different states, so its band edges are less sure. Unlike the crystal's, the slab's run in HSE06 was started only from its moments.", "The surface stress isn't converged with thickness: a thinner slab gives -0.1 N/m.", "Another cut of this face gives 0.78 J/m².", "The remaining notes are on the crystal's structure and ground state.", "In its magnetic order, a distortion shifts atoms by up to 0.02 Å, which is averaged out in the structure that is given.", "Without a U, the gap in r²SCAN of a compound with moments on an open d shell can be several times too narrow."]}, "run_times": {"this_property": ["The learned potential PET-OMat, first guess at the structure, which DFT may not use (48 atoms): 8 s on 4 vCPUs (Intel Xeon).", "The learned potential PET-OMat, screening and relaxations of candidate slabs, 5 runs: from 9 s (at most 96 atoms) to 6.3 min (at most 200 atoms, 6 faces) on 16 vCPUs, summing to 16 min.", "r²SCAN relaxation in a fixed cell, 8 runs (spin-polarised, cell with vacuum): from 2.4 min (48 atoms, 12 k-points, 7 steps) to 20 min (144 atoms, 8 k-points, 6 steps) on 16 vCPUs (AMD EPYC), summing to 81 min.", "r²SCAN relaxation in a fixed cell (240 atoms, 4 k-points, spin-polarised, cell with vacuum, 7 steps): 19 min on 32 vCPUs (AMD EPYC).", "r²SCAN single point, 15 runs (spin-polarised): from 40 s (48 atoms, 6 k-points, cell with vacuum) to 27 min (48 atoms, 280 k-points) on 16 vCPUs (AMD EPYC), summing to 99 min.", "r²SCAN single point, 5 runs (240 atoms, spin-polarised, cell with vacuum): from 19 min (6 k-points) to 63 min (20 k-points) on 32 vCPUs (AMD EPYC), summing to 3.1 h.", "r²SCAN single point with band energies, 5 runs (spin-polarised): from 25 s (48 atoms, 8 k-points, bands at 1 k-point) to 18 min (144 atoms, 10 k-points, bands at 17 k-points, cell with vacuum) on 16 vCPUs (AMD EPYC), summing to 45 min.", "r²SCAN single point with band energies (240 atoms, 6 k-points, bands at 14 k-points, spin-polarised, cell with vacuum): 36 min on 32 vCPUs (AMD EPYC).", "HSE06 single point with band energies (48 atoms, 8 k-points, bands at 2 k-points, spin-polarised): 4.7 min on 32 vCPUs (AMD EPYC).", "PBEsol+U single point (48 atoms, 4 k-points, spin-polarised): 78 s on 4 vCPUs (Intel Xeon).", "PBEsol+U single point (48 atoms, 4 k-points, spin-polarised): 19 s on 16 vCPUs (Intel Xeon).", "PBEsol+U search for the lowest filling of the orbitals (48 atoms, 4 k-points, spin-polarised, light settings): 11 min on 4 vCPUs (Intel Xeon).", "HSE06 single point with band energies (48 atoms, 8 k-points, bands at 2 k-points, spin-polarised): 1.7 h on 32 vCPUs (Intel Xeon).", "HSE06 single point, 2 runs (48 atoms, 6 k-points, spin-polarised, cell with vacuum): 8.3 to 8.5 min each on 16 vCPUs (AMD EPYC).", "HSE06 single point (96 atoms, 3 k-points, spin-polarised, cell with vacuum): 12 min on 32 vCPUs (AMD EPYC).", "Together these used 262 vCPU-hours.", "These runs were for 6 cuts of its faces together."]}}